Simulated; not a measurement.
{"formula": "La5Cu4P4O4Cl2", "space_group": "I4/mmm", "property": "orbital make-up of the electronic states", "method": {"name": "r²SCAN, with Löwdin's projections of the states", "program": "our DFT code", "known_error": "In our tests on 61 crystals, our DFT code and VASP agreed within 0.05 eV on a centre and 1 point on a share nine times in ten, but another choice of orbitals often changes a share by 10 to 60% of itself, and typically moves a centre by 0.1 eV, or by 0.3 for an early metal's d and 0.7 for a metal's p."}, "notes": ["Our DFT code projects the states on free atoms' orbitals, made orthogonal by Löwdin's method, and our own script averages over energy, so counts and shares are approximate.", "A shell's centre is the mean energy of the middle 80% of its filled states, over all its element's atoms, and its marks are the means around their 10% and 90% points. Its count includes its share of the bonds, so a formally empty shell has one too.", "What a shell has below the lowest energy that is counted, as in the 2s bands of N, O and F, is left out, so its count can be short.", "Energies are from the Fermi level, and states are counted down to −12 eV. A shell may have gaps between its marks, so its centre is a mean and needn't be a level. Weight in a distant band can pull a mark far out, and the centre too.", "Densities of states are of both spins, and are converged to about 5%, except beside narrow peaks and in dips. Those at the Fermi level are averaged over about 0.1 eV, so beside a steep edge they take in its tail.", "The rest of the states lies in shells that aren't named, such as most elements' outer s, or in no orbital, as between the atoms. Most metals' empty p shells aren't projected on, so their neighbours' counts and shares take in part of that weight.", "The d shell of La is wide enough to take in part of the neighbours' states, so its weight in the filled states and at the Fermi level can be too high.", "The f shell of La is empty in the free atom, so its count is mixed in from other states, and its weight in the filled states and at the Fermi level depends much on the projection.", "The remaining notes are on the crystal's structure and ground state.", "r²SCAN binds monovalent Cu in oxides too weakly against divalent Cu and the metal, by about 0.1 eV for each Cu atom in our test against measurement. So it makes Cu₂O unstable against CuO and Cu, though the real one is stable."], "values": {"filled_shells": {"La 5d": {"electrons_per_atom": 1.5, "centre_eV": -3.71, "lower_mark_eV": -6.2, "upper_mark_eV": -1.3}, "La 4f": {"electrons_per_atom": 0.2, "centre_eV": -2.8, "lower_mark_eV": -4.4, "upper_mark_eV": -0.6}, "Cu 3d": {"electrons_per_atom": 9.7, "centre_eV": -3.21, "lower_mark_eV": -4.5, "upper_mark_eV": -1.8}, "P 3p": {"electrons_per_atom": 3.9, "centre_eV": -3.53, "lower_mark_eV": -6.1, "upper_mark_eV": -0.7}, "O 2p": {"electrons_per_atom": 4.7, "centre_eV": -3.35, "lower_mark_eV": -4.3, "upper_mark_eV": -2.5}, "Cl 3p": {"electrons_per_atom": 5.4, "centre_eV": -4.11, "lower_mark_eV": -5.2, "upper_mark_eV": -2.9}}, "states_at_the_fermi_level_per_eV_per_atom": 0.22, "mean_states_per_eV_per_atom_in_ranges_from_the_fermi_level": {"−1.5 to 0 eV": 0.3, "−0.3 to 0 eV": 0.26, "0 to 0.3 eV": 0.11, "0 to 1.5 eV": 0.084}, "shares_at_the_fermi_level_percent": {"P 3p": 51, "Cu 3d": 22, "La 5d": 10, "La 4f": 6, "O 2p": 2, "the rest": 9}, "states_at_the_fermi_level_per_eV_per_atom_of_its_element": {"La 5d": 0.08, "La 4f": 0.049, "Cu 3d": 0.23, "P 3p": 0.52, "O 2p": 0.024, "Cl 3p": 0.002}}, "structure": {"cell": {"a": 4.062, "c": 40.925}, "sites": [["La", "2a", 0, 0, 0], ["La", "4e", 0, 0, 0.1939], ["La", "4e", 0, 0, 0.3663], ["Cu", "8g", 0, 0.5, 0.0612], ["P", "4e", 0, 0, 0.0896], ["P", "4e", 0, 0, 0.4725], ["O", "8g", 0, 0.5, 0.1637], ["Cl", "4e", 0, 0, 0.2728]], "relaxed_in": "r²SCAN", "starting_structure": "a calculated one from the Materials Project"}, "ground_state": {"method": "r²SCAN", "program": "our DFT code", "energy_above_hull_meV_per_atom": 2, "magnetic_order": "none"}, "notes_on_the_results": {"notes": ["Within 1.5 eV of the Fermi level the density of states, per eV and atom and averaged over about 0.1 eV, is highest (0.53) at −1.45 eV. Within 1.5 eV of the Fermi level it is lowest (0.054) at +1.05 eV."]}, "run_times": {"this_property": ["Our DFT code, r²SCAN single point with density of states (19 atoms, 9×9×9 k-mesh, 16×16×16 k-mesh for the density of states): 1.9 min on 16 vCPUs (AMD EPYC)."]}}